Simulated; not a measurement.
{"formula": "RbKPbO3", "space_group": "C2/c", "property": "orbital make-up of the electronic states", "method": {"name": "r²SCAN, with Löwdin's projections of the states", "program": "our DFT code", "known_error": "In our tests on 61 crystals, our DFT code and VASP agreed within 0.05 eV on a centre and 1 point on a share nine times in ten, but another choice of orbitals often changes a share by 10 to 60% of itself, and typically moves a centre by 0.1 eV, or by 0.3 for an early metal's d and 0.7 for a metal's p."}, "notes": ["Our DFT code projects the states on free atoms' orbitals, made orthogonal by Löwdin's method, and our own script averages over energy, so counts and shares are approximate.", "A shell's centre is the mean energy of the middle 80% of its filled states, over all its element's atoms, and its marks are the means around their 10% and 90% points. Its count includes its share of the bonds, so a formally empty shell has one too.", "What a shell has below the lowest energy that is counted, as in the 2s bands of N, O and F, is left out, so its count can be short.", "Energies are from the valence-band top, and states are counted down to −12 eV, or −17 for Rb 4p, K 3p and Pb 6s. A shell may have gaps between its marks, so its centre is a mean and needn't be a level. Weight in a distant band can pull a mark far out, and the centre too.", "The shares of the highest filled and the lowest empty state are means over any states that are degenerate with them. Those within 0.3 eV can differ, since a flatter band nearby can outweigh that state.", "These states are calculated without spin–orbit coupling, which would split Pb 6p and Rb 4p.", "The remaining notes are on the crystal's structure and ground state.", "The gap in r²SCAN is typically 20 to 30% too narrow, by our tests."], "caution": "Some of these results are doubtful; see the notes after them.", "values": {"filled_shells": {"Rb 4p": {"electrons_per_atom": 6.0, "centre_eV": -9.58, "lower_mark_eV": -9.7, "upper_mark_eV": -9.4}, "K 3p": {"electrons_per_atom": 5.9, "centre_eV": -11.66, "lower_mark_eV": -11.8, "upper_mark_eV": -11.6}, "Pb 6s": {"electrons_per_atom": 1.0, "centre_eV": -6.22, "lower_mark_eV": -7.2, "upper_mark_eV": -5.6}, "Pb 6p": {"electrons_per_atom": 1.0, "centre_eV": -2.42, "lower_mark_eV": -3.3, "upper_mark_eV": -1.4}, "O 2p": {"electrons_per_atom": 5.0, "centre_eV": -1.09, "lower_mark_eV": -3.5, "upper_mark_eV": -0.2}}, "shares_within_0.3_eV_of_the_valence_band_top_percent": {"O 2p": 96, "the rest": 4}, "shares_within_0.3_eV_of_the_conduction_band_bottom_percent": {"O 2p": 41, "Pb 6s": 15, "the rest": 44}, "shares_of_the_highest_filled_state_percent": {"O 2p": 97, "the rest": 3}, "shares_of_the_lowest_empty_state_percent": {"O 2p": 37, "Pb 6s": 13, "the rest": 50}}, "structure": {"cell": {"a": 6.385, "b": 12.676, "c": 5.994, "beta": 102.37}, "sites": [["Rb", "4e", 0, 0.2499, 0.25], ["K", "4e", 0, 0.5838, 0.25], ["Pb", "4e", 0, 0.9433, 0.25], ["O", "4e", 0, 0.7829, 0.25], ["O", "8f", 0.2061, 0.0421, 0.4908]], "relaxed_in": "r²SCAN", "starting_structure": "a calculated one from the Alexandria database"}, "ground_state": {"method": "r²SCAN", "program": "our DFT code", "energy_above_hull_meV_per_atom": 10, "magnetic_order": "none"}, "notes_on_the_results": {"notes": ["The highest energy at which Rb 4p holds most of the states is −9.30 eV, and the next band begins 2.45 eV above that. The highest energy at which K 3p holds most of the states is −11.55 eV, and the next band begins 1.70 eV above that.", "The rest of the states lies in shells that aren't named, such as most elements' outer s, or in no orbital, as between the atoms. At the conduction-band bottom it is so large that the named shells are a poor description. Most metals' empty p shells aren't projected on, so their neighbours' counts and shares take in part of that weight."]}, "run_times": {"this_property": ["Our DFT code, r²SCAN single point with density of states (12 atoms, 5×5×5 k-mesh, 10×10×10 k-mesh for the density of states): 29 s on 16 vCPUs (Intel Xeon)."]}}